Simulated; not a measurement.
{"formula": "Au4Zn2Sn3", "space_group": "C2/m", "property": "Mössbauer parameters", "of": {"nucleus": "197Au"}, "method": {"name": "r²SCAN", "program": "dft", "known_error": "Those of linear gold(I) were 11 to 38% too small, and those of square-planar gold(III) up to 1.9 mm/s off, most of all where the measured one is near zero."}, "notes": ["Spin–orbit coupling is left out, which can move the gradients at and beside Au and Sn. In our tests it moved some heavy elements' by next to nothing, and Bi's in Bi₂Se₃ by over half.", "The line was fitted to shifts from −1.47 to +2.45 mm/s, so one outside that range may be further off."], "structure": {"cell": {"a": 10.808, "b": 4.024, "c": 8.842, "beta": 101.68}, "sites": [["Au", "4i", 0.1175, 0, 0.6063], ["Au", "4i", 0.301, 0, 0.8964], ["Zn", "4i", 0.3616, 0, 0.1965], ["Sn", "2a", 0, 0, 0], ["Sn", "4i", 0.3841, 0, 0.618]], "relaxed_in": "r²SCAN", "starting_structure": "a calculated one from the Alexandria database"}, "values": {"sites": {"Au1": {"isomer_shift_mm_per_s": null, "quadrupole_splitting_mm_per_s": -1.58, "Vzz_1e21_V_per_m2": -14.6, "asymmetry": 0.38, "Vzz_axis": "towards a neighbouring Au"}, "Au2": {"isomer_shift_mm_per_s": null, "quadrupole_splitting_mm_per_s": -1.55, "Vzz_1e21_V_per_m2": -14.5, "asymmetry": 0.24, "Vzz_axis": "at 12° to its shortest bond (to Zn)"}}}, "ground_state": {"method": "r²SCAN", "program": "dft", "energy_above_hull_meV_per_atom": 104, "magnetic_order": "none"}, "notes_on_the_results": {"notes": ["The parameters are for atoms at rest. Velocities are for the γ ray of 77.3 keV. The splitting has the sign of eQVzz, for the ground level's tabulated quadrupole moment Q of +547 mb (Stone, IAEA, INDC(NDS)-0833, 2021). A site's number counts its element's sites in the structure's order.", "At Au1 the isomer shift comes out as +2.87 mm/s.", "At Au2 the isomer shift comes out as +2.89 mm/s.", "By Löwdin's projections in the DFT code, Au1's d orbitals hold 9.67 electrons, and dxy + dx²−y² − (dxz + dyz)/2 − dz² is 0.00, with z along the axis of Vzz; Au2's d orbitals hold 9.71 electrons, and dxy + dx²−y² − (dxz + dyz)/2 − dz² is +0.02, with z along the axis of Vzz. These counts move charge from anions to cations, so they compare only between sites with like neighbours, and to about 0.03 electron. A positive imbalance makes Vzz more positive, but uneven p orbitals, which aren't counted, often outweigh it.", "The isomer shift is against a source in Pt, from the density at the nucleus by a straight line that is fitted to the measured shifts of 12 sites. It misses those by nearly a fifth of their range, so the shift isn't given as a value."]}, "run_times": {"this_property": ["r²SCAN single point with electric field gradients (9 atoms, 2,430 k-points): 73 s on 16 vCPUs (Intel Xeon).", "r²SCAN single point with electric field gradients on a coarser k-mesh as a check (9 atoms, 1,176 k-points): 1.7 min on 4 vCPUs (Intel Xeon).", "r²SCAN single point (9 atoms, 480 k-points): 12 s on 16 vCPUs (AMD EPYC).", "Together these used 29 vCPU-minutes."]}}